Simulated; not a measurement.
{"formula": "HfPtSn", "space_group": "F-43m", "property": "electronic permittivity and Born charges", "method": {"name": "HSE06 perturbation theory, with the ions held, on the structure from r²SCAN", "program": "dft", "known_error": "In our tests of HSE06 on 19 crystals without moments, the electronic permittivity was typically 2% from the measured one, and at worst 35% too low."}, "notes": ["The indices and the reflectance, at normal incidence, hold well below the gap and above the vibrations, and the polarisability is by Clausius and Mossotti's relation.", "The structure's stability wasn't tested in HSE06.", "The values leave out spin–orbit coupling.", "The remaining notes are on the crystal's structure and ground state.", "In an intermetallic compound, boride, carbide or silicide of a transition metal, the gap in r²SCAN can be too wide as well as too narrow.", "With spin–orbit coupling a gap in r²SCAN is usually too narrow, so it needn't be nearer the real one than the gap without."], "caution": "Some of these results are doubtful; see the notes after them.", "structure": {"cell": {"a": 6.344}, "sites": [["Hf", "4a", 0, 0, 0], ["Pt", "4c", 0.25, 0.25, 0.25], ["Sn", "4b", 0.5, 0.5, 0.5]], "relaxed_in": "r²SCAN", "starting_structure": "a calculated one from the Open Quantum Materials Database"}, "values": {"electronic_permittivity": 14.0, "refractive_index": 3.75, "principal_refractive_indices": [3.745, 3.745, 3.745], "birefringence": 0.0, "reflectance_below_the_gap": 0.335, "electronic_polarisability_Å3_per_formula_unit": 12.4, "electronic_permittivity_tensor": [[14.0, 0, 0], [0, 14.0, 0], [0, 0, 14.0]], "born_charges_e": [{"site": "Hf", "mean": 2.66}, {"site": "Pt", "mean": -4.06}, {"site": "Sn", "mean": 1.4}]}, "ground_state": {"method": "r²SCAN", "program": "dft", "energy_above_hull_meV_per_atom": 0, "magnetic_order": "none"}, "notes_on_the_results": {"notes": ["Where the gap without exact exchange is narrow or closed, as it is here, HSE06's electronic permittivity can be far off."]}, "run_times": {"this_property": ["HSE06 single point (3 atoms, 4×4×4 k-mesh): 7 s on 16 vCPUs (AMD EPYC).", "HSE06 DFPT permittivity and Born charges with their ground state (3 atoms, 4×4×4 k-mesh, 4×4×4 k-mesh for the field's response in a reduced basis, 8×8×8 k-mesh for the sum of the electric susceptibility, 3×3×3 k-mesh for the exact exchange in that response): 61 s on 16 vCPUs (AMD EPYC).", "Together these used 18 vCPU-minutes."]}}